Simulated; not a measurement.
{"formula": "Cu2CdGeSe2S2", "space_group": "Fmm2", "property": "lattice thermal conductivity", "of": {"temperature_K": 300}, "method": {"name": "the phonons' Boltzmann equation with three-phonon, four-phonon and isotope scattering, and wave-like tunnelling between branches, on forces from r²SCAN", "program": "The DFT code, phono3py 4.13 and FourPhonon 1.3, with our own scripts for the force constants", "known_error": "In our test of r²SCAN near 300 K on 44 crystals that are bonded in three dimensions, it lay typically 13% above single crystals' measured values and 50% above polycrystals', and one in ten was off by a factor of 2."}, "notes": ["Se and S are ordered here on sites with like surroundings, over which a real sample may mix them at random. The conductivity is the ordered model's. Scattering by disorder is left out, so the disordered alloy's may be several times lower, above all where it mixes unlike masses.", "The conductivity is a mean over directions, for the perfect lattice as it is at 0 K, whether or not that survives to this temperature.", "The force constants were fitted to the forces in 178 randomly displaced supercells, with Born charges found by perturbation theory with r²SCAN.", "The strongest bonds set the cubic forces' share, which says little of a loosely held atom.", "The carriers' medians are weighted by the heat that each mode carries, and that of the free path needn't be the product of the other two. These medians follow whichever modes still carry the heat, so more scattering can raise them.", "Branches are counted from the lowest at each wavevector.", "The phonons' mesh has 1,620 wavevectors, and a listed mode's share of the heat is that of all its equivalent wavevectors together. The modes nearest Γ also stand for the longer waves that the mesh misses, so their shares, and those of the lowest frequencies, depend on the mesh. The four-phonon rates are sampled at random, so the lifetime and share of a mode that is scattered mostly that way can be far off.", "Tunnelling between branches is in the conductivity, and is left out of the shares of the heat and of the medians.", "The grains' walls are taken to scatter every phonon. The values by axis within one grain have the bulk crystal's tunnelling.", "Wavevectors q are in the reciprocal axes of the conventional cell.", "The remaining notes are on the crystal's structure and ground state.", "r²SCAN puts Cu's and Ag's filled d levels too high, so such a compound's gap is typically 0.6 to 1.1 eV too narrow, and can close."], "structure": {"cell": {"a": 7.944, "b": 7.976, "c": 10.792}, "sites": [["Cu", "8b", 0.25, 0.25, 0], ["Cd", "4a", 0, 0, 0.228], ["Ge", "4a", 0, 0, 0.7329], ["Se", "8c", 0, 0.2324, 0.8714], ["S", "8d", 0.2248, 0, 0.6024]], "relaxed_in": "r²SCAN", "starting_structure": "a calculated one from the Open Quantum Materials Database"}, "values": {"conductivity_W_per_m_K": 3.9, "conductivity_by_axis_W_per_m_K": {"a": 4.1, "b": 4.2, "c": 3.3}, "isotopically_pure_conductivity_W_per_m_K": 3.9, "conductivity_in_100_nm_grains_W_per_m_K": 1.8, "conductivity_by_axis_within_one_100_nm_grain_W_per_m_K": {"a": 2.0, "b": 2.0, "c": 1.4}, "frequency_below_which_heat_is_carried_in_100_nm_grains_cm-1": {"50%": 40, "90%": 88}, "percent_of_heat_by_the_lowest_three_branches_in_100_nm_grains": 73, "lattice_thermal_diffusivity_mm2_per_s": 2.1, "isochoric_heat_capacity_MJ_per_m3_K": 1.81, "heat_carriers": {"median_free_path_nm": 130, "median_speed_km_per_s": 2.2, "median_lifetime_ps": 61, "percent_of_heat_capacity_that_carries_half_the_heat": 0.32}, "frequency_below_which_heat_is_carried_cm-1": {"50%": 28, "90%": 67}, "percent_of_heat_by_frequency_cm-1": {"0 to 20": 24, "20 to 30": 35, "30 to 40": 16, "40 to 50": 8, "50 to 60": 4, "60 to 70": 3, "70 to 80": 3, "80 to 90": 2, "over 90": 4}, "percent_of_heat_by_branch": {"1": 34, "2": 30, "3": 23, "4": 1, "5": 2, "6": 3, "7 to 24": 6}, "modes_that_carry_the_most_heat": [{"branch": 3, "at": "q = (1/9, 0, 0)", "equivalent_wavevectors": 2, "frequency_cm-1": 21, "speed_km_per_s": 4.5, "lifetime_ps": 180, "percent_of_heat": 4.6}, {"branch": 3, "at": "q = (0, 1/9, 0)", "equivalent_wavevectors": 2, "frequency_cm-1": 22, "speed_km_per_s": 4.7, "lifetime_ps": 140, "percent_of_heat": 3.8}, {"branch": 3, "at": "q = (1/9, 1/9, 0)", "equivalent_wavevectors": 4, "frequency_cm-1": 28, "speed_km_per_s": 4.1, "lifetime_ps": 88, "percent_of_heat": 3.5}, {"branch": 3, "at": "q = (0, 0, 1/5)", "equivalent_wavevectors": 2, "frequency_cm-1": 25, "speed_km_per_s": 4.0, "lifetime_ps": 110, "percent_of_heat": 3.3}, {"branch": 2, "at": "q = (0, 1/9, 0)", "equivalent_wavevectors": 2, "frequency_cm-1": 13, "speed_km_per_s": 2.8, "lifetime_ps": 300, "percent_of_heat": 2.9}, {"branch": 1, "at": "q = (1/9, 1/9, 1/5)", "equivalent_wavevectors": 8, "frequency_cm-1": 16, "speed_km_per_s": 1.7, "lifetime_ps": 170, "percent_of_heat": 2.3}, {"branch": 2, "at": "q = (1/9, 1/9, 1/5)", "equivalent_wavevectors": 8, "frequency_cm-1": 24, "speed_km_per_s": 2.5, "lifetime_ps": 74, "percent_of_heat": 2.2}, {"branch": 1, "at": "q = (1/9, 1/9, 0)", "equivalent_wavevectors": 4, "frequency_cm-1": 17, "speed_km_per_s": 2.4, "lifetime_ps": 160, "percent_of_heat": 2.2}], "heat_capacity_weighted_anharmonic_linewidth_percent_of_frequency": 3.0, "cubic_forces_at_classical_thermal_displacements_percent_of_harmonic": 22, "four_phonon_percent_of_heat_carrying_phonons_scattering": 17, "tunnelling_percent_of_conductivity": 3}, "ground_state": {"method": "r²SCAN", "program": "dft", "energy_above_hull_meV_per_atom": 16, "magnetic_order": "none"}, "notes_on_the_results": {"notes": ["The conductivity would be 22% higher without four-phonon scattering, and unchanged in the relaxation-time approximation.", "Our own correction for the longest sound waves, which phono3py's mesh samples poorly, gives 16% of the conductivity.", "Tunnelling isn't calculated again for the mean values without four-phonon scattering, with one isotope of each element and in grains, but is held at 0.10 W/(m K).", "By the fitted force constants, the lowest optical mode at Γ is 53 cm⁻¹, moving the atoms mostly along b, with 41% of its kinetic energy on Cu, 33% on Cd and 16% on Se; and the lowest mode of the waves that double the cell, at the zone-boundary point q = (0, 1, 0), is 43 cm⁻¹, with 62% of its kinetic energy on Cu and 33% on Se.", "A separate calculation of its harmonic spectrum, by frozen waves, found no imaginary mode at its own wavevectors."]}, "run_times": {"this_property": ["Drawing of randomly displaced supercells: 2 s on 4 vCPUs (AMD EPYC).", "r²SCAN single point, 182 runs: from 14 s (24 atoms, 32 k-points) to 82 s (40 atoms, 60 k-points) on 16 vCPUs (AMD EPYC), summing to 88 min.", "r²SCAN DFPT permittivity and Born charges with their ground state (8 atoms, 245 k-points, further k-points of its own for the field's response): 65 s on 16 vCPUs (AMD EPYC).", "phono3py and FourPhonon, phonon Boltzmann transport with three-phonon scattering and randomly sampled four-phonon processes, after a fit of force constants to given forces (8 atoms, 1,620 three-phonon q-points): 8.5 min on 16 vCPUs (AMD EPYC).", "Together these used 26 vCPU-hours."]}}